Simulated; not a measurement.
{"material": "amorphous Ta₀.₉La₀.₁O₂.₄ on monolayer MoS₂", "family": "amorphous insulators on monolayer channels", "design": {"channel": "MoS2", "host": "Ta", "guest": "La", "share": 0.1, "nitrogen": 0}, "what": "band alignment of amorphous Ta₀.₉La₀.₁O₂.₄ and monolayer MoS₂, as the mean of 16 stacks", "method": "A stack is periodic, with one perfect trigonal prismatic sheet of 12 formula units between the two faces of a film of the insulator. The film was melted and quenched alone by the learned potential PET-MAD, with every mass set to 25 u, and four hydrogens on each face, which extra anions balance (two H₂O in an oxide). Restraints kept it within 21 Å, the anions apart, and each hydrogen on an anion near its face. That potential, with D3's dispersion, laid the sheet on the film and set the stack's height. Then r²SCAN+rVV10 relaxed its atoms for up to about eight steps at Γ, and r²SCAN at one other k-point lined up the sheet and the film's middle by the potentials at their atoms. The insulator's edges are medians over 6 cells of the glass alone, which PET-MAD quenched and r²SCAN relaxed. They are from PBE0 with 1/ε∞ of exact exchange, in one snapshot of PET-MAD's zero-point and 300 K vibrations. The sheet is cut from the 2H crystal, as r²SCAN+rVV10 relaxes that. Its edges are the free sheet's in HSE06, each moved as spin–orbit coupling moves r²SCAN's. The code is our DFT code, but for the crystal, the spin–orbit shifts and the glass's ε∞, which are VASP's. The optical permittivity is from r²SCAN in VASP.", "check_against_measurements": {"summary": "This method failed its check, against 20 barriers for holes by photoemission on MoS₂ and WS₂ of one or more layers. A change of insulator was 1.31 eV off (root mean square), where 0.5 was allowed and predicting no change gives 1.28. The values were 1.0 eV off, and the worst, one each of TiO₂ and ZnO, 2.5 eV. Three changes of channel on silica were 0.95 eV off, against 0.57. Six conduction edges by internal photoemission were from 0.4 eV too low to 1.4 eV too high. These figures are from before hydrogen was tethered to the anions in the melt. The channel's gap, which the barrier for electrons subtracts, is unchecked, as are the density, the permittivity and the bonds.", "properties": {}}, "caveats": ["The barriers rest on the dipoles of the film's faces, which the potential and the assumed amount of hydrogen set, and the standard errors leave that out. The potential feels no long-range field, and nothing keeps a film unpolarised. So a stack's barriers are for the film's middle, between faces whose own can differ by 2 eV. An insulator that is grown on a sheet may meet it quite differently, and its screening of the sheet's gap isn't included.", "A stack has a gap if r²SCAN gives it over 0.3 eV at its one k-point. The others are averaged in, and the mean is unsound if they are the majority.", "By our own rule, a cell is partly crystallised if its cations' strongest Bragg peak is over half a perfect crystal's. Glassy ones have 0.15 to 0.4 of it, and some lie between.", "The hybrid's gaps of these glasses can miss those of real films by about 2 eV either way. Silica's is 9.9 eV against a measured 8.9 (Afanas'ev and Stesmans, 2000).", "The quick quench leaves defects in some films, such as molecules of water, or silicon with under four anions."], "percent_of_stacks_with_a_gap": 100.0, "channel_gap_ev": 2.088, "values": {"electron_barrier_ev": 1.237, "hole_barrier_ev": 2.247, "insulator_gap_ev": 5.572, "density_g_cm3": 7.07, "optical_permittivity": 4.065}, "standard_errors_of_sampling": {"electron_barrier_ev": 0.089, "hole_barrier_ev": 0.09, "insulator_gap_ev": 0.078, "density_g_cm3": 0.098, "optical_permittivity": 0.071}, "standard_deviation_between_stacks_ev": 0.318, "with_the_glass_edges_from": {"r2scan": {"electron_barrier_ev": 0.593, "hole_barrier_ev": 1.371}, "hse06": {"electron_barrier_ev": 0.985, "hole_barrier_ev": 2.054}, "dielectric_dependent_pbe0_at_rest": {"electron_barrier_ev": 1.372, "hole_barrier_ev": 2.452}}, "partly_crystallised_but_counted_with_the_rest": {"stacks": "0 of 16", "cells_of_the_glass": "0 of 6"}, "estimate_for_four_sheets": {"how": "No such stack was calculated. Four free sheets' edges are placed by the potentials at their outermost sheet's atoms, in the monolayer's line-up. They are from a 6×6 k-mesh, which can widen the gap by about 0.1 eV.", "electron_barrier_ev": 1.245, "hole_barrier_ev": 2.787, "channel_gap_ev": 1.541}, "definitions": "The barrier for holes is the channel's valence edge less the insulator's, and that for electrons is the insulator's conduction edge less the channel's. By our own rule, the glass's valence edge passes over one filled level for every 20 anions, which in oxides usually puts it 0.2 to 0.7 eV under the highest, and with nitrogen can put it further. Its conduction edge passes over up to as many empty levels that are spread over fewer than ten atoms.", "run_times": ["r²SCAN and HSE06 on the channel in our DFT code, 2 runs (3 to 12 atoms): 8 to 30 s each on 16 vCPUs (AMD EPYC, Intel Xeon).", "melt, quench and vibrations of the glass with PET-MAD, 6 runs (102 atoms): 1,970 to 2,643 s each on 4 vCPUs (AMD EPYC).", "r²SCAN relaxation of the glass in our DFT code, 6 runs (102 atoms): 142 to 890 s each on 16 vCPUs (AMD EPYC, Intel Xeon).", "levels of the glass in our DFT code, once with HSE06 and twice with dielectric-dependent PBE0, 6 runs (102 atoms): 246 to 553 s each on 16 vCPUs (AMD EPYC).", "melt and quench of the film with PET-MAD, 16 runs (114 atoms): 677 to 2,527 s each on 4 vCPUs (AMD EPYC, Intel Xeon).", "relaxation of the sheet on the film with PET-MAD and D3, 16 runs (150 atoms): 354 to 750 s each on 4 vCPUs (AMD EPYC).", "r²SCAN+rVV10 relaxation of the stack in our DFT code, 16 runs (150 atoms): 63 to 152 s each on 16 vCPUs (AMD EPYC, Intel Xeon)."]}